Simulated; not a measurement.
{"formula": "Ti3SiC2", "space_group": "P6_3/mmc", "property": "thermal expansion", "method": {"name": "the quasi-harmonic approximation to first order (Grüneisen's relation), by finite displacements in r²SCAN", "program": "The DFT code for the forces and stresses, with our own scripts for the phonons and their sums", "known_error": "In our test of r²SCAN on 24 metals, mostly elements, the mean coefficient near 300 K was typically 10% from the measured one, and nine in ten were within 27%, while along an axis r²SCAN and PBEsol differed by up to 7 × 10⁻⁶/K in seven metals, and by 17 in a layered one."}, "notes": ["The phonons are frozen waves at 4 special wavevectors, in supercells of up to 48 atoms, with the crystal pulled and pushed by up to 0.8%.", "The modes and the stiffness are kept as at 0 K, so above 300 K a real crystal's coefficient usually rises further than these do.", "The full quasi-harmonic approximation, which lets the crystal soften as it swells, is no surer than the first order. Here it takes each frequency as a straight line in the strain, which raised its value by 1 to 8% in our test on seven cubic crystals.", "In a metal the axes are much less sure than their mean.", "Left out are defects, melting and other changes of phase, and any anharmonicity beyond the modes' shift with strain.", "The electrons are smeared by 0.25 eV, which weakens any anomaly that comes from the Fermi surface.", "A mean coefficient is over the directions, and at one temperature unless a range is named. The bulk moduli are Reuss's bound. Those at 0 and 300 K are the static lattice's at those temperatures' volumes, so they have only the softening that comes from swelling. The modes are grouped by frequency, and their Grüneisen parameters are weighted by heat capacity. Those, the thermal pressures and any compliances are at the volume of 0 K with zero-point motion, and the mean coefficient is the thermal pressure over three times the modulus there."], "structure": {"cell": {"a": 3.067, "c": 17.68}, "sites": [["Ti", "2a", 0, 0, 0], ["Ti", "4f", "1/3", "2/3", 0.1349], ["Si", "2b", 0, 0, 0.25], ["C", "4f", "1/3", "2/3", 0.5725]], "relaxed_in": "r²SCAN", "starting_structure": "a measured one from the Crystallography Open Database"}, "values": {"mean_linear_expansion_at_300_K_1e-6_per_K": 7.1, "expansion_by_axis_at_300_K_1e-6_per_K": {"a": 6.8, "b": 6.8, "c": 7.6}, "thermal_pressure_by_axis_at_300_K_MPa_per_K": {"a": 3.9, "b": 3.9, "c": 4.2}, "compliances_at_0_K_per_TPa": {"S11 + S12": 2.45, "S13": -0.67, "S33": 3.1}, "mean_linear_expansion_by_temperature_1e-6_per_K": {"100 K": 2.7, "200 K": 5.6, "300 K": 7.1, "400 K": 7.9, "500 K": 8.3, "700 K": 8.7, "1000 K": 9.0, "1300 K": 9.1}, "mean_linear_expansion_from_300_to_1000_K_1e-6_per_K": 8.5, "fully_quasi_harmonic_expansion_at_300_K_1e-6_per_K": 7.3, "mean_gruneisen_parameter_at_300_K": 1.55, "mean_frequency_by_third_of_the_modes_cm-1": {"lowest": 203, "middle": 337, "highest": 619}, "gruneisen_parameter_by_third_of_the_modes": {"lowest": 1.9, "middle": 1.5, "highest": 1.2}, "part_of_mean_expansion_by_third_of_the_modes_1e-6_per_K": {"lowest": 3.4, "middle": 2.4, "highest": 1.2}, "thermal_pressure_at_300_K_MPa_per_K": 4.0, "zero_point_swelling_percent_of_volume": 0.69, "volume_at_300_K_Å3_per_atom": 12.13, "density_at_300_K_g_per_cm3": 4.47, "static_bulk_modulus_GPa": 193, "bulk_modulus_at_0_K_GPa": 188, "bulk_modulus_at_300_K_GPa": 186, "heat_capacity_at_constant_pressure_at_300_K_J_per_K_mol_atoms": 18.9, "specific_heat_at_300_K_J_per_g_K": 0.581, "electrons_part_of_heat_capacity_J_per_K_mol_atoms": 0.2}, "measured": ["The measured bulk modulus is 185.6 GPa, at room temperature, by resonant ultrasound spectroscopy, on a polycrystal (Ganguly, thesis, 2006).", "The measured heat capacity is 18.33 J/(K·mol of atoms), at room temperature (Barsoum et al., Journal of Physics and Chemistry of Solids, 1999).", "The measured linear thermal expansion is 9.7 × 10⁻⁶/K, along c, from 298 to 1,273 K, by neutron diffraction, on a polycrystal (Barsoum et al., Journal of Physics and Chemistry of Solids, 1999). Expansion usually quickens as a crystal warms, so a value that takes in higher temperatures tends to lie above the one at 300 K.", "The measured linear thermal expansion is 8.6 × 10⁻⁶/K, in the basal plane, from 298 to 1,273 K, by neutron diffraction, on a polycrystal (Barsoum et al., Journal of Physics and Chemistry of Solids, 1999). Expansion usually quickens as a crystal warms, so a value that takes in higher temperatures tends to lie above the one at 300 K.", "Measured: bulk modulus 206 GPa (MAX phase).", "Measured: bulk modulus 185.6 GPa (polycrystal, 298 K, resonant ultrasound spectroscopy).", "Measured: density 4.51 g/cm³ (theoretical (fully dense)).", "Measured: density 4.52 g/cm³.", "Measured: density 4.52 g/cm³ (theoretical (X-ray) density).", "Measured: heat capacity 110 J/(mol K) (ceramic, 298 K).", "Measured: heat capacity 110 J/(mol K) (polycrystal, 295 K).", "Measured: heat capacity 110 J/(mol K), or 18.33 J/(K·mol of atoms) (polycrystal, 295 K).", "Measured: linear thermal expansion coefficient 8.9 10⁻⁶/K (323 to 1473 K).", "Measured: linear thermal expansion coefficient 9.3 10⁻⁶/K (312 MAX phase, along c, high-temperature diffraction).", "Measured: linear thermal expansion coefficient 9.1 10⁻⁶/K (298 K).", "Measured: linear thermal expansion coefficient 8.9 10⁻⁶/K (powder, in the basal plane, 298 to 1073 K, high-temperature X-ray diffraction).", "Measured: linear thermal expansion coefficient 9.3 10⁻⁶/K.", "Measured: volume 12.06 Å³/atom (diffraction).", "Measured: volume 11.89 Å³/atom (diffraction).", "Measured: volume 11.96 Å³/atom (diffraction)."], "ground_state": {"method": "r²SCAN", "program": "dft", "energy_above_hull_meV_per_atom": 0, "magnetic_order": "none"}, "notes_on_the_results": {"notes": ["As a check, a set that samples the zone more coarsely (2 special wavevectors, in supercells of up to 48 atoms) gives a mean coefficient of 7.0 × 10⁻⁶/K and a mean Grüneisen parameter of 1.55. Along an axis the two sets' coefficients differ by up to 0.6 × 10⁻⁶/K. Both sets were chosen by the learned potentials PET-OMAD and PET-OMat, which give 7.3 and 7.1 × 10⁻⁶/K for the mean coefficient, on structures that the potentials relaxed and DFT didn't.", "In the coarser set of wavevectors, the Grüneisen parameters of the groups of modes differ by up to 0.03, and their mean frequencies by up to 1%.", "No mode at these wavevectors has a negative Grüneisen parameter.", "In DFT the crystal passes our test of stability at the wavevectors that give these numbers, near the volume that zero-point motion gives it. It is stable throughout the zone in the learned potentials PET-OMAD and PET-OMat, on structures that the potentials relaxed and DFT didn't. But in the learned potential PET-MAD, which relaxes the structure in place of DFT, the crystal has an imaginary mode of 44i cm⁻¹ at rest or under a slight strain. None of the distortions that DFT tried, frozen in with nothing relaxed, lowers its energy noticeably. If it has a very soft mode after all, so few wavevectors miss what that adds.", "A separate calculation of its harmonic spectrum, by frozen waves, found no imaginary mode at its own wavevectors."]}, "run_times": {"this_property": ["The learned potential PET-OMAD, relaxation, and quasi-harmonic phonons in supercells (12-atom unit cell): 2.6 min on 4 vCPUs (Intel Xeon).", "The learned potential PET-MAD, relaxation, and quasi-harmonic phonons in supercells (12-atom unit cell): 3.5 min on 4 vCPUs (Intel Xeon).", "The learned potential PET-OMat, relaxation, and quasi-harmonic phonons in supercells (12-atom unit cell): 2.3 min on 4 vCPUs (Intel Xeon).", "The learned potential PET-MAD, search for soft phonons and shears in small supercells, with nothing relaxed (12-atom unit cell, 4 irreducible q-points): 26 s on 4 vCPUs (Intel Xeon).", "The learned potential PET-OMat, search for soft phonons and shears in small supercells, with nothing relaxed (12-atom unit cell, 4 irreducible q-points): 22 s on 4 vCPUs (Intel Xeon).", "r²SCAN single point, 87 runs: from 7 s (12 atoms, 768 k-points) to 1.7 min (48 atoms, 54 k-points) on 16 vCPUs, summing to 60 min.", "r²SCAN single point, 14 runs (12 atoms, 588 k-points): 6 to 8 s each on 4 vCPUs (AMD EPYC), summing to 1.7 min.", "Together these used 17 vCPU-hours."]}}